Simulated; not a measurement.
{"series": "Ir(PF3)2*, on the clean faces of conductors", "what_changes": "the face", "about": "These values are gathered from the members' own records, and the series may have further members that aren't given here. A pair of members is compared in the methods that have both. The methods disagree on it if two put it in opposite orders, each by more than any stated margin, and it's otherwise too close to tell if one is within that margin. Signs are counted likewise. A percentage is null where the mean size is within the margin. Agreement between methods doesn't show that they're right.", "quantities": [{"quantity": "the energy of Ir(solid) + 6 HF(g) + 2 PH3(g) → Ir(PF3)2* + 6 H2(g), in eV", "methods_and_checks": ["Plane-wave PAW DFT. rev-vdW-DF2 made the structures and vibrations, from starts that learned potentials proposed, and r²SCAN+rVV10, optB88-vdW and RPBE are single points on those structures. optB88-vdW is close kin to rev-vdW-DF2, so their agreement shows little, and RPBE has no dispersion, so it binds large fragments too weakly. A star marks what is adsorbed. Each fragment is alone in its cell on a clean face, where a film that grows is crowded and rough. Energies are electronic, with no zero-point energy unless they say so. Against 9 binding energies of H, O and small molecules on Ru, Rh and Ir, derived from measurements, the mean absolute error was 0.33 eV (29% of the mean size) in rev-vdW-DF2, 0.49 (43%) in r²SCAN+rVV10, 0.33 (29%) in optB88-vdW and 0.29 (25%) in RPBE. In rev-vdW-DF2, all of them were too strong. RPBE's error is mostly that of NH₃ and two alkanes, which it binds too weakly or not at all. In rev-vdW-DF2, 7 differences between them of over 0.2 eV (0.61 on average) were 25% off, and 100% had the right sign. So rev-vdW-DF2 missed our pass mark (0.2 eV and 25%, with differences under 50% off and 85% right in sign). Trends between faces are barely tested. No measured case had a halogen, a precursor or a large ligand, or was on Mo or a compound. In all 26 whole reactions that were checked against tabulated enthalpies (of metal halides, carbonyls and RuO₄), all four methods put the way from the gaseous precursor to the film too far uphill, by a mean 1.6 to 1.9 eV a molecule (47% to 57% of the mean size). Their spread doesn't show this error, and how it's shared among the steps is unknown."], "members": [{"member": "Ir(111)", "rev-vdW-DF2": -4.89, "r²SCAN+rVV10": -5.7, "optB88-vdW": -5.28, "RPBE": -3.25}, {"member": "IrAl(110)", "rev-vdW-DF2": -5.2, "r²SCAN+rVV10": -5.92, "optB88-vdW": -5.59, "RPBE": -3.56}, {"member": "IrSi(011)", "rev-vdW-DF2": -5.64, "r²SCAN+rVV10": -6.49, "optB88-vdW": -5.91, "RPBE": -3.82}], "agreement": {"margin": 0.05, "all methods but RPBE": {"on_each_member's_sign": {"agree": 3, "disagree": 0}, "on_each_pair's_order": {"agree": 3, "disagree": 0}}, "all methods": {"on_each_member's_sign": {"agree": 3, "disagree": 0}, "on_each_pair's_order": {"agree": 3, "disagree": 0}}, "r²SCAN+rVV10 against rev-vdW-DF2": {"on_each_member's_sign": {"agree": 3, "disagree": 0}, "on_each_pair's_order": {"agree": 3, "disagree": 0}, "mean_difference": -0.793, "mean_absolute_difference_as_percent_of_the_mean_size": 15.1, "mean_absolute_difference_in_changes_between_members_as_percent_of_their_mean_size": 17.3}, "optB88-vdW against rev-vdW-DF2": {"on_each_member's_sign": {"agree": 3, "disagree": 0}, "on_each_pair's_order": {"agree": 3, "disagree": 0}, "mean_difference": -0.35, "mean_absolute_difference_as_percent_of_the_mean_size": 6.7, "mean_absolute_difference_in_changes_between_members_as_percent_of_their_mean_size": 16.0}, "RPBE against rev-vdW-DF2": {"on_each_member's_sign": {"agree": 3, "disagree": 0}, "on_each_pair's_order": {"agree": 3, "disagree": 0}, "mean_difference": 1.7, "mean_absolute_difference_as_percent_of_the_mean_size": 32.4, "mean_absolute_difference_in_changes_between_members_as_percent_of_their_mean_size": 24.0}}}]}